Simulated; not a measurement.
{"formula": "Zr3Co8Ga", "space_group": "R3m", "property": "magnetic moments under pressure", "method": {"name": "r²SCAN, from cells of slightly less and more volume with the shape and atoms relaxed, at 0 K", "program": "dft", "known_error": "In our tests of r²SCAN on three strongly magnetic metals, the net moment's fall with pressure was within 12% of the measured one in two of them, but three times too small in YFe₂, and in 29 crystals whose d ln m/d ln V was 1 or more, another meta-GGA found no magnetic order in half, and typically differed by a factor of two in the rest."}, "notes": ["The remaining notes are on the crystal's structure and ground state.", "r²SCAN puts the magnetic metals Cr, Fe and Co too low in energy beside many of their compounds, so one that has been made can seem unstable, most of all where that element is among its competing phases.", "r²SCAN can give a metal moments that are too large, or that the real one lacks, and can choose the wrong order."], "structure": {"cell": {"a": 4.856, "c": 23.798}, "sites": [["Zr", "3a", 0, 0, 0], ["Zr", "3a", 0, 0, 0.1276], ["Zr", "3a", 0, 0, 0.5108], ["Co", "3a", 0, 0, 0.3172], ["Co", "3a", 0, 0, 0.8169], ["Co", "9b", 0.1665, 0.8335, 0.3998], ["Co", "9b", 0.1657, 0.8343, 0.9002], ["Ga", "3a", 0, 0, 0.6334]], "relaxed_in": "r²SCAN", "starting_structure": "a calculated one, made by putting other elements into a structure from the Materials Project or the Crystallography Open Database and relaxing it with the learned potential PET-OMat"}, "values": {"log_moment_slope_with_log_volume": 1.67, "hydrostatic_bulk_modulus_GPa": 163}, "ground_state": {"method": "r²SCAN", "program": "dft", "energy_above_hull_meV_per_atom": 64, "magnetic_order": "ferromagnetic"}, "notes_on_the_results": {"notes": ["With 2% less and more volume (steps of 0.02 in ln V), and the shape and atoms relaxed, in the same magnetic order, the pressure changes by +3.41 and −3.13 GPa, which is a bulk modulus of 163 GPa. Each 1% of volume changes a by 0.33% and c by 0.34%.", "The integral of the spin density's size, which is 1.20 μB per atom, changes by −3.43% when squeezed and by +3.27% when stretched, so d ln m/d ln V is 1.67. The net moment changes by −0.246 and +0.223 μB per formula unit."]}, "run_times": {"this_property": ["r²SCAN relaxation in a fixed cell, 5 runs (12 atoms, 500 k-points, spin-polarised): from 68 s to 2.0 min (both of those: 3 steps) on 16 vCPUs (Intel Xeon), summing to 6.7 min."]}}